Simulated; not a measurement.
{"formula": "YPO4", "space_group": "I4_1/amd", "property": "point defect", "of": {"defect": "Ho on Y's site"}, "method": {"name": "HSE06 supercell at one k-point, with the atoms held where r²SCAN left them after a search in PBEsol, and corrected for its size, with the 4f electrons of Ho held in the core, as many as Ho³⁺ has", "program": "VASP 6.6.1, with our DFT code for the band gap and the permittivities, and pydefect 0.10.1 for the correction", "known_error": "This sort of defect wasn't checked systematically, but donors' levels deeper than 0.1 eV were 0.3 eV from measured ones on average, and anion vacancies' 0.5 eV; any level at which the 4f shell of Ho gains or loses an electron is missing, and so is any charge that needs one."}, "notes": ["Charges from +2 to −2 were calculated, in a supercell of 72 atoms whose images lie 9.8 Å apart. There, at one mean-value k-point, away from Γ, VASP relaxed 15 defect structures with PBEsol, and then, with r²SCAN, the best at each charge that the defect held. A relaxation stops, often at its first step in the second functional, once it is predicted to gain under 4 meV more in the first or 8 meV in the second, and that gain is counted. One that runs out of steps may have up to 50 meV left. The size correction (after Kumagai and Oba) uses a static permittivity of 8.2 to 9.3 by axis.", "An electron that might trap itself beside it wasn't sought.", "The remaining notes are on the crystal's structure and ground state.", "The gap in r²SCAN is typically 20 to 30% too narrow, by our tests."], "caution": "Some of these results are doubtful; see the notes after them.", "values": {"stable_charges": null, "transition_levels": null}, "structure": {"origin_choice": 2, "cell": {"a": 6.904, "c": 6.026}, "sites": [["Y", "4a", 0, 0.75, 0.125], ["P", "4b", 0, 0.25, 0.375], ["O", "16h", 0, 0.0754, 0.2157]], "relaxed_in": "r²SCAN", "starting_structure": "a measured one from the Crystallography Open Database"}, "ground_state": {"method": "r²SCAN", "program": "our DFT code", "energy_above_hull_meV_per_atom": 0, "magnetic_order": "none"}, "notes_on_the_results": {"notes": ["VASP then ran HSE06 on two of the defect's structures and on the perfect cell, with the atoms held. Those are the states that were stable in r²SCAN or might become so, and the hybrid hasn't tested any other charge. The valence-band top is the perfect cell's highest level, moved by r²SCAN's step from its k-point to the true top, and the gap of 7.8 eV is HSE06's by our DFT code.", "Its levels in HSE06 aren't settled, since the study in r²SCAN, with self-interaction taken out, traps a hole on it, and the hybrid binds it less than that study does, and by under 0.6 eV if at all, on a structure from that study.", "Counting from the valence-band top, the study from r²SCAN's energies, in the same gap, has (+1/0) at 0.53 eV. That study's energy at a charge of +1 isn't plain r²SCAN's, whose self-interaction tends to spread a carrier. The trapped hole's energy is taken from its orbital, as calculated in the same structure without that carrier. Not all of that study's levels are settled.", "These further numbers aren't settled. By HSE06's own states, at +1 and 0, (+1/0) lies 0.19 eV inside the valence band, and the charge is 0 throughout the gap.", "The remaining notes are on the crystal's structure and ground state.", "Learned potentials relaxed some other structures of this formula and put them higher, and DFT didn't calculate them, so one may still be lower."]}, "run_times": {"this_property": ["Our DFT code, r²SCAN single point (12 atoms, 4×4×4 k-mesh): 6 s on 4 vCPUs (AMD EPYC).", "Our DFT code, HSE06 single point with band energies (12 atoms, 32 k-points, bands at 3 k-points): 19 s on 16 vCPUs (AMD EPYC).", "Our DFT code, r²SCAN single point with band energies (12 atoms, 5×5×5 k-mesh, bands at 4 k-points): 7 s on 4 vCPUs (AMD EPYC).", "Our DFT code, r²SCAN DFPT Γ-point phonons, permittivity and Born charges with their ground state (12 atoms, 4×4×4 k-mesh, further k-points of its own for the field's response): 24 s on 16 vCPUs (Intel Xeon).", "pydefect, finite-size charge corrections, 18 runs: 2 to 4 s each on 4 vCPUs (AMD EPYC), summing to 48 s.", "Its runs, timed or not, include those on the perfect crystal, and the semilocal search for the defect's structures."]}}